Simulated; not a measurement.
{"formula": "ScCu3Si2", "space_group": "Immm", "property": "plasma frequency and Fermi velocity", "method": {"name": "r²SCAN", "program": "The DFT code and BoltzTraP2 26.3.1", "known_error": "In our tests on 28 metals, its plasma frequencies missed the measured ones by 13% in the median and were mostly too high, most of all in the magnets Fe and FeSn, at 1.7 and 2.6 times the measured."}, "notes": ["BoltzTraP2 interpolated the bands from 560 irreducible k-points. The sums over the Fermi surface are at 300 K, without spin–orbit coupling. The plasma frequency is Drude's, unscreened. All electrons are taken to have one mean free path λ, which isn't calculated. Correlations that make electrons heavier are left out."], "values": {"plasma_frequency_eV": 3.55, "rms_fermi_velocity_1e5_m_per_s": 4.96, "resistivity_times_mean_free_path_1e-16_ohm_m2": 21.1, "lowest_plasma_frequency_eV": 2.71, "highest_plasma_frequency_eV": 4.56, "resistivity_times_mean_free_path_along_best_axis_1e-16_ohm_m2": 13.3, "resistivity_times_mean_free_path_along_worst_axis_1e-16_ohm_m2": 33.6}, "structure": {"cell": {"a": 3.954, "b": 7.013, "c": 12.179}, "sites": [["Sc", "4i", 0, 0, 0.1338], ["Cu", "4g", 0, 0.3324, 0], ["Cu", "8l", 0, 0.2032, 0.3216], ["Si", "4h", 0, 0.3351, 0.5], ["Si", "4j", 0.5, 0, 0.3144]], "relaxed_in": "r²SCAN", "starting_structure": "a calculated one from the Alexandria database"}, "ground_state": {"method": "r²SCAN", "program": "dft", "energy_above_hull_meV_per_atom": 78, "magnetic_order": "none"}, "notes_on_the_results": {"notes": ["The plasma frequency is 4.56 eV along a, 3.11 along b and 2.71 along c, with a root mean square of 3.55. On their own k-mesh, these sums have 0.28 states per eV and atom at the Fermi level.", "The resistivity times λ is 13.3 × 10⁻¹⁶ Ω m² along a, 26.8 along b and 33.6 along c, with a harmonic mean of 21.1."]}, "run_times": {"this_property": ["r²SCAN single point with band energies, 5 runs (12 atoms, 300 k-points): from 8 s (bands at 93 k-points) to 22 s (bands at 320 k-points) on 16 vCPUs (AMD EPYC), summing to 78 s.", "BoltzTraP2, band interpolation and Boltzmann transport, 3 runs (12 atoms, 5 bands): from 5 s (93 irreducible k-points) to 7 s (560 irreducible k-points) on 4 vCPUs (AMD EPYC), summing to 18 s.", "Together these used 22 vCPU-minutes."]}}